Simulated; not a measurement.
{"formula": "K3Lu(PO4)2", "space_group": "P-3", "property": "band gap", "method": {"name": "HSE06, without phonons or spin–orbit coupling, but for the values that name the coupling", "program": "dft"}, "values": {"band_gap_eV": 6.87, "gap_type": "indirect, but nearly direct", "valence_top_at": "A", "conduction_bottom_at": "Γ", "least_direct_gap_eV": 6.9, "least_direct_gap_at": "Γ", "band_gap_with_spin_orbit_eV": 6.84}, "structure": {"cell": {"a": 9.627, "c": 7.666}, "sites": [["K", "1a", 0, 0, 0], ["K", "2d", "1/3", "2/3", 0.0094], ["K", "6g", 0.0016, 0.3345, 0.2516], ["Lu", "1b", 0, 0, 0.5], ["Lu", "2d", "1/3", "2/3", 0.535], ["P", "6g", 0.0128, 0.6723, 0.2662], ["O", "6g", 0.0085, 0.1867, 0.6693], ["O", "6g", 0.0719, 0.7021, 0.0796], ["O", "6g", 0.1396, 0.6624, 0.3835], ["O", "6g", 0.1498, 0.4853, 0.713]], "relaxed_in": "r²SCAN", "starting_structure": "a measured one from the Crystallography Open Database"}, "ground_state": {"method": "r²SCAN", "program": "dft", "energy_above_hull_meV_per_atom": 0, "band_gap_eV": 5.82, "magnetic_order": "none"}, "notes_on_the_results": {"notes": ["The gap with spin–orbit coupling is HSE06's, less the 0.03 eV that the coupling takes from the gap in r²SCAN on this structure."], "on_the_method": {"known_error": "In our tests on 19 crystals other than halides to which it gave over 6 eV, HSE06 missed the measured gap, mostly an edge of absorption, by 0.65 eV on average, and was usually too narrow."}}, "run_times": {"this_property": ["HSE06 single point with band energies (42 atoms, 9 k-points, bands at 4 k-points): 34 s on 16 vCPUs (AMD EPYC).", "r²SCAN+SOC single point with band energies (42 atoms, 18 k-points, with a search for the band edges over many further k-points): 24 s on 16 vCPUs (AMD EPYC).", "Together these used 15 vCPU-minutes.", "Of these, the runs added for a study of the band edges with spin–orbit coupling (methods run: r²SCAN+SOC) used 6.4 vCPU-minutes.", "A calculation may also rest on runs that weren't added for it."]}}